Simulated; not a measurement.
{"formula": "Ga7AlSb8", "space_group": "F-43m", "property": "point defect", "of": {"defect": "V on Ga's site", "site": ["Ga", "24g", 0.0002, 0.25, 0.25]}, "method": {"name": "HSE06 supercell at one k-point, with the atoms relaxed from where r²SCAN+rVV10 left them after a search in PBEsol, and corrected for its size, with r²SCAN+rVV10's changes of energy in a larger supercell of 128 atoms", "program": "VASP 6.6.1, with our DFT code for the band gap and the permittivities, and pydefect 0.10.1 for the correction", "known_error": "Twelve levels of V to Ni in five semiconductors, none an oxide or halide, lay 0.2 eV too near the valence band on average and up to 0.75; those tests had no larger supercell and no relaxation in the hybrid."}, "notes": ["Where V has a partly filled d or f shell, its levels are less sure, since its starting structures and spins come from semilocal functionals, and a hybrid too can misplace such a shell.", "Only the nearest neighbours are listed, so longer bonds may be left out. An element's sites are numbered in the order in which the structure lists them.", "The remaining notes are on the crystal's structure and ground state.", "Without spin–orbit coupling, a narrow gap in r²SCAN+rVV10 of a compound of Sb, Te, Hg or Tl can be too wide as well as too narrow.", "With spin–orbit coupling a gap in r²SCAN+rVV10 is usually too narrow, so it needn't be nearer the real one than the gap without."], "values": {"host_band_gap_eV": 0.93, "stable_charges": [0, -1], "transition_levels": [{"charges": "0/-1", "above_valence_band_eV": 0.66, "below_conduction_band_eV": 0.27}], "capture_of_a_carrier": {"charge_before": -1, "captures": "hole", "zero_phonon_line_eV": 0.66, "relaxation_energy_eV": 0.12, "mean_phonon_energy_meV": 17, "huang_rhys_factor": 7.1, "classical_barrier_to_nonradiative_capture_eV": 0.6, "emission_peak_if_radiative_eV": 0.54, "emission_width_at_300_K_eV": 0.19}}, "structure": {"cell": {"a": 12.222}, "sites": [["Ga", "4a", 0, 0, 0], ["Ga", "24g", 0.0002, 0.25, 0.25], ["Al", "4b", 0.5, 0.5, 0.5], ["Sb", "16e", 0.3746, 0.3746, 0.3746], ["Sb", "16e", 0.875, 0.875, 0.875]], "relaxed_in": "r²SCAN+rVV10", "starting_structure": "an ordered model of a disordered alloy, made by putting other elements into a structure from the Materials Project or the Crystallography Open Database and relaxing it with the learned potential PET-OMat"}, "ground_state": {"method": "r²SCAN+rVV10", "program": "our DFT code", "energy_above_hull_meV_per_atom": 1, "magnetic_order": "none"}, "notes_on_the_results": {"notes": ["Charges from +2 to −4 were calculated, in a supercell of 64 atoms whose images lie 12.2 Å apart. There, at one mean-value k-point, away from Γ, VASP relaxed 78 defect structures with PBEsol, and then, with r²SCAN+rVV10, the best at each charge that the defect held. A relaxation stops, often at its first step in the second functional, once it is predicted to gain under 4 meV more in the first or 8 meV in the second, and that gain is counted. One that runs out of steps may have up to 50 meV left. The size correction (after Kumagai and Oba) uses a static permittivity of 15.6. Each of two sites of Ga had its own search through the charges. The numbers here are for the site Ga2, on which the defect costs least in r²SCAN+rVV10, to within 0.05 eV, at a charge of 0.", "VASP then relaxed the perfect cell and eight of the defect's structures in HSE06, on the same lattice but without dispersion forces. The perfect cell's atoms hardly moved. The valence-band top is the perfect cell's highest level, moved by r²SCAN's step from its k-point to the true top, and the gap of 0.9 eV is HSE06's by our DFT code. These values leave out spin–orbit coupling, which narrows the ground state's gap by 0.21 eV.", "With r²SCAN+rVV10, VASP also relaxed the states that are stable or nearly so in a larger supercell, of 128 atoms whose images lie 17.3 Å apart, and corrected them likewise. That changed their energies by +0.04 eV at 0 and +0.12 eV at −1. HSE06 wasn't run in that cell, and its energies at those charges are given the same changes.", "As the Fermi level rises through the gap, the defect's charge goes from 0 to −1. (0/−1) lies 0.66 eV above the valence-band top and 0.27 eV below the conduction-band bottom. No positive state was found to be stable in the gap.", "Counting from the valence-band top, the study from r²SCAN+rVV10's energies, in the same gap, has (0/−1) at 0.71 eV.", "At a charge of 0, with two unpaired electrons and 86% of the atoms' spin on one V, it has 4 Sb at 2.67 Å, where Ga had 4 Sb at 2.64 Å. At a charge of −1, with three unpaired electrons and 90% of the atoms' spin on one V, it has 4 Sb at 2.69 Å, where Ga had 4 Sb at 2.64 Å.", "In HSE06 some of the charge is in a band at a charge of −4, so that state is left out.", "The defect's own relaxation in HSE06 gained 0.01 eV at +2, 0.01 eV at 0, 0.01 eV at −1 and 0.02 eV at −2.", "At a charge of −1 the defect can capture a hole from the valence-band top, which frees 0.66 eV. The atoms then move, by 3.3 amu^½ Å in mass-weighted distance, and give 0.12 eV to phonons, so the emission peaks at 0.54 eV. By the forces that set off that motion, the phonons' mean energy is 17 meV, and so the Huang–Rhys factor is 7.1. That makes the band 0.11 eV wide at half its height in the cold, and 0.19 eV at 300 K. The two states' parabolas cross 0.60 eV up, which is the classical barrier to capture without light. Any error in HSE06's gap passes into these energies. Stiff modes rule the phonons' mean energy, so the Huang–Rhys factor is a lower bound. This isn't the light of a transition within V's own d or f shells, which wasn't calculated. In our one test, HSE06 put the emission of C in GaN 0.6 eV too low.", "The levels on the other site are only for information, and are from r²SCAN+rVV10's energies in the first supercell, counted from HSE06's valence-band top. On Ga1 it costs 0.01 eV more in mid-gap, and has (0/−1) at 0.61 eV."]}, "run_times": {"this_property": ["Our DFT code, r²SCAN single point, 2 runs (16 atoms): 11 s (3×3×3 k-mesh) and 19 s (5×5×5 k-mesh) on 4 vCPUs (AMD EPYC).", "Our DFT code, r²SCAN single point with band energies (16 atoms, 4×4×4 k-mesh, bands at 32 k-points): 13 s on 16 vCPUs (AMD EPYC).", "Our DFT code, r²SCAN single point with band energies, 3 runs (16 atoms, 4×4×4 k-mesh): from 15 s (bands at 4 k-points) to 25 s (bands at 11 k-points) on 4 vCPUs (AMD EPYC), summing to 61 s.", "Our DFT code, HSE06 single point with band energies (16 atoms, 4×4×4 k-mesh, bands at 1 k-point): 1.8 min on 16 vCPUs (AMD EPYC).", "Our DFT code, r²SCAN DFPT Γ-point phonons, permittivity and Born charges with their ground state (16 atoms, 5×5×5 k-mesh, further k-points of its own for the field's response): 2.7 min on 16 vCPUs (AMD EPYC).", "pydefect, finite-size charge corrections, 93 runs: 2 to 5 s each on 4 vCPUs, summing to 4.5 min.", "Its runs, timed or not, include those on the perfect crystal, and the semilocal search for the defect's structures."]}}